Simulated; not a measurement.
{"molecule": "HfF4(NCMe)", "what": "The cross section and rate for the ionisation of (acetonitrile)tetrafluorohafnium by electrons, with its polarisability, in the gas", "formula": "C2H3F4HfN", "ligands": {"NCMe": "acetonitrile"}, "about": "Each species is calculated as one molecule in vacuum, in its lowest form found. Molecules are chosen to fill series, and some have never been made.", "series": ["The ions of MF4(NCMe), in the gas", "The ions of Hf(NCMe)X4, in the gas", "The ions of HfF4L (L neutral), in the gas"], "method": {"structure": "The lowest form found of the neutral, a singlet, from starts that the learned potential OrbMol-v2 proposed. It was relaxed in ωB97X-D3(BJ), in PySCF.", "cross_section": "The binary-encounter-Bethe (BEB) model of Kim and Rudd (Phys. Rev. A 50, 3954), a formula with no fitted constant, on the binding and kinetic energies of Hartree–Fock orbitals from PySCF 2.15.1. Those are in def2-TZVP. The level with the largest share (50%) of the orbital that ωB97X-D3(BJ)'s ion lacks is moved to ωB97M-V's vertical ionisation energy, as is any that lies above that, and the others keep Hartree–Fock's energies, which are often too deep. The rates depend strongly on those levels, so they're rougher than the peak. It's the total over all the ions that a collision gives, but leaves out excitation followed by autoionisation. Orbitals of like energies are listed together. Atoms beyond Ne have that basis uncontracted, and SBKJC core potentials, after Huo and Kim (Chem. Phys. Lett. 319, 576). Ionisation from those cores is left out.", "on_G₀W₀'s_levels": "The same sum, on ωB97X-D3(BJ)'s orbitals in that basis, with their binding energies from PySCF's G₀W₀ (density-fitted, by analytic continuation), and with no level moved. Each estimates a band of the photoelectron spectrum, without spin–orbit coupling, though beyond about 20 eV a real band often breaks up into satellites. Levels that DFT puts deeper than 40 eV only keep DFT's energies, and are marked so. A level's make-up is Löwdin's, in the free atoms' orbitals.", "dipole_and_polarisability": "ωB97M-V without its VV10 term, in PySCF, with all electrons in x2c-TZVPPall and diffuse functions. The polarisability is the electronic part alone, from the dipole in small static fields."}, "checks_against_measurements": ["On 1 measured peak cross section of a transition metal's compound, BEB on Hartree–Fock's levels is off by 0.30 Å² (2.0%), but that is too few to judge. BEB on G₀W₀'s levels is off by 9.7%.", "The rates, and the cross sections away from the peak, aren't checked.", "On 23 measured first photoelectron bands of transition metals' compounds (mostly closed shells), G₀W₀ is off by a mean of 0.25 eV (2.6%) and at most 0.7 eV, which passes the limit of 5% that was set beforehand. Their deeper levels aren't checked.", "On 16 measured polarisabilities (of hydrides, halides, three metallocenes and OsO4), ωB97M-V is off by a mean of 0.31 Å³ (3.6%), which passes the limit of 6% that was set beforehand, as do its trends. It had no case like this one, so this counts as unchecked."], "doubts": ["Some of these results are doubtful; see the notes after them."], "vertical_ionisation_energy_eV": {"ωB97M-V": 13.33, "PBE0-D3(BJ)": 12.63, "r²SCAN-D4": 11.98, "B2GP-PLYP-D3(BJ)": 13.79, "CCSD(T)": 13.75}, "Hartree–Fock_orbitals_[binding_eV,kinetic_eV,electrons]": [[14.6, 41.0, 4], [16.1, 82.7, 4, "moved to the ionisation energy"], [16.4, 82.4, 8], [16.9, 81.5, 2], [17.4, 76.3, 8], [17.8, 80.4, 2], [18.4, 27.5, 4], [18.8, 49.8, 2], [20.7, 43.8, 2], [29.7, 38.6, 2], [35.4, 61.1, 2], [40.2, 101.3, 6], [41.5, 105.0, 2], [47.0, 49.2, 6], [82.8, 33.2, 2], [308.7, 435.8, 4], [425.5, 602.0, 2], [714.1, 1013.4, 8]], "BEB_cross_section_Å²": {"15 eV": 0.154, "20 eV": 1.76, "30 eV": 5.76, "50 eV": 9.96, "70 eV": 11.7, "100 eV": 12.4, "200 eV": 11.1, "500 eV": 7.22, "1000 eV": 4.56}, "its_peak": {"eV": 106, "Å²": 12.4}, "BEB_rate_coefficient_for_Maxwellian_electrons_m³_per_s": {"kT = 2 eV": {"value": 3.7e-17, "with_the_methods'_highest_and_lowest_ionisation_energies": [3.3e-17, 5.6e-17]}, "kT = 3 eV": {"value": 6e-16, "with_the_methods'_highest_and_lowest_ionisation_energies": [5.6e-16, 7.5e-16]}, "kT = 5 eV": {"value": 6.8e-15, "with_the_methods'_highest_and_lowest_ionisation_energies": [6.6e-15, 7.6e-15]}, "kT = 10 eV": {"value": 5.4e-14, "with_the_methods'_highest_and_lowest_ionisation_energies": [5.3e-14, 5.7e-14]}}, "on_G₀W₀'s_levels": {"G₀W₀_levels_[binding_eV,kinetic_eV,electrons,make-up]": [[13.8, 81.9, 6, "88% F 2p"], [14.1, 75.2, 4, "76% F 2p"], [14.2, 84.3, 2, "99% F 2p"], [14.3, 61.8, 4, "50% F 2p, 25% N 2p"], [14.7, 83.3, 2, "88% F 2p"], [15.1, 66.9, 4, "69% F 2p"], [15.4, 79.0, 6, "87% F 2p"], [16.7, 50.8, 2, "47% N 2p"], [17.5, 28.0, 4, "63% C 2p, 25% H 1s"], [19.0, 42.2, 2, "47% C 2p"], [26.5, 40.0, 2, "47% C 2s, 24% C 2p"], [30.5, 62.0, 2, "42% N 2s, 29% C 2s"], [35.1, 106.6, 8, "87% F 2s"], [42.2, 44.8, 6, "91% Hf 5p", "DFT's"], [74.1, 33.6, 2, "98% Hf 5s", "DFT's"], [282.4, 435.3, 4, "99% C 1s", "DFT's"], [394.0, 601.3, 2, "99% N 1s", "DFT's"], [672.6, 1012.9, 8, "100% F 1s", "DFT's"]], "BEB_cross_section_Å²": {"15 eV": 0.255, "20 eV": 2.77, "30 eV": 7.27, "50 eV": 11.9, "70 eV": 13.7, "100 eV": 14.4, "200 eV": 12.7, "500 eV": 8.15, "1000 eV": 5.13}, "its_peak": {"eV": 102, "Å²": 14.4}, "BEB_rate_coefficient_for_Maxwellian_electrons_m³_per_s": {"kT = 2 eV": 6.1e-17, "kT = 3 eV": 9.3e-16, "kT = 5 eV": 9.6e-15, "kT = 10 eV": 6.9e-14}, "agreement": "Its first level, at 13.76 eV, is 3% above ωB97M-V's vertical ionisation energy without its spin–orbit shift. Its peak is 16% above that on Hartree–Fock's levels, and its rate at kT = 3 eV is 55% above theirs."}, "in_ωB97M-V": {"dipole_moment_D": 9.03, "mean_polarisability_Å³": 9.65}, "atoms_in_ωB97X-D3(BJ)_Å": "Hf 0.000 0.000 0.000; F -1.837 -0.377 0.430; F -0.250 1.487 -1.181; F 0.886 -1.213 -1.203; F 1.069 0.858 1.352; C 0.760 -3.830 3.138; C 0.522 -2.728 2.218; N 0.337 -1.861 1.497; H -0.191 -4.167 3.552; H 1.412 -3.493 3.944; H 1.237 -4.652 2.602", "notes_on_the_results": {"doubts": ["ωB97M-V is 0.42 eV from CCSD(T) for the vertical ionisation energy, so the main value is unsure.", "In B2GP-PLYP-D3(BJ), HfF4(NCMe)⁺ at the neutral's structure slid away from the electronic state that it started in."]}, "run_times": ["ωB97X-D3(BJ) relaxations of a neutral species, with its vibrations, and its single points in four functionals and with spin–orbit coupling, and its ions at that structure, its Hartree–Fock orbitals and its dipole in small fields, in PySCF (11 atoms): 1,087 s on 8 vCPUs (AMD EPYC).", "ωB97X-D3(BJ) single points of a neutral and its cation, with the neutral's Hartree–Fock orbitals and G0W0 levels, in PySCF (11 atoms): 82 s on 8 vCPUs (AMD EPYC)."]}